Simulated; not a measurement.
{"material": "P4₂/mnm Ti₂N(110) on P6₃/mmc Ru(10-10)", "family": "joints between two conductors", "design": {"substrate": "Ru", "film": "Ti2N", "fit": 1}, "method": "One abrupt interface between two stoichiometric slabs in vacuum, at 0 K, with the film strained to the substrate. Each crystal was relaxed beforehand in r²SCAN+rVV10 in VASP. The learned potential PET-MAD ranked its faces and endings, and with D3 chose the arrangement, and but for a ferromagnet set the film's thinning and inner displacements and each slab's far face, which DFT holds as they are. r²SCAN+rVV10 in our DFT code (PAW, 480 eV, dipole correction) relaxed up to 6 Å on each side of the interface, and the same atoms of each slab alone, for up to three pairs of endings. The values are those of the pair with the highest work of separation less what its two cuts cost in the potential.", "check_against_measurements": {"summary": "The works were compared with published values for 30 pairs. The 6 pairs of solid elements, whose values rest on estimated surface energies, were 0.27 J/m² off (root mean square), but the 24 of a metal on a carbide, nitride or boride, mostly measured as liquid drops and then raised by 28% (the median by which the solid metals' calculated surface energies exceed their liquids' measured surface tensions), were 1.3 J/m² too high on average, and their differences hardly beat predicting none (1.15 against 1.26 J/m²). The work functions of 41 faces, nearly all of elements, were 0.31 eV off, and 0.11 eV too low on average. Works between other compounds, and the distance, are unchecked. About a fifth of the library was added after this comparison: most of its magnets, ordered alloys and semimetals, every crystal of over 24 atoms, and those with Pr, Nd or a noble gas.", "properties": {"work of separation": {"bar": "missed, with an error in a change of 1.18 J/m², against a bar of 0.45 and 1.44 for predicting no change", "least_change_taken_as_resolved": "1.45 J/m²"}, "contact potential": {"bar": "missed, with an error in a change of 0.41 eV, against a bar of 0.30 and 0.82 for predicting no change", "least_change_taken_as_resolved": "0.45 eV"}}}, "known_limit": "Where a line on other endings gives only their values, their warnings weren't printed. Such an ending may have a field, charge in its bands, next to no gap or rearranged atoms, as about half of those in a test of junctions did.", "warnings": ["Nothing tests whether the two crystals would react, or whether this interface could be grown. Other faces, endings or oxygen contents can give very different values."], "substrate": {"formula": "Ru", "space_group": "P6_3/mmc", "lattice_lengths_A": [2.699, 2.699, 4.267], "face": "(10-10)", "cells_in_the_ending": 1, "outer_planes_before_relaxing": "Ru, Ru at 0.8 Å, Ru at 2.3 Å", "bare_work_function_eV": 4.89}, "film": {"formula": "Ti2N", "space_group": "P4_2/mnm", "lattice_lengths_A": [4.933, 4.933, 3.024], "face": "(110)", "cells_in_the_ending": 1, "outer_planes_before_relaxing": "Ti, Ti at 0.7 Å, Ti₂N₂ at 2.1 Å", "bare_work_function_eV": 3.53}, "fit": "4 cells of Ti₂N(110) on 7 of Ru(10-10), with [1-1-2] along [1-21-6], in 80.6 Å² and 166 atoms; the film is strained by −0.1% and −4.3% in the plane and +1.4% along its normal", "values": {"work_of_separation_J_per_m2": 5.38, "shortest_distance_across_A": 2.25, "contact_potential_eV": -1.35}, "standard_errors": {}, "definitions": {"work_of_separation_J_per_m2": "The energy to part the interface into two relaxed slabs, with the film still strained.", "shortest_distance_across_A": "The shortest distance between an atom of the substrate and one of the film.", "contact_potential_eV": "The film's work function less the substrate's, on the bare faces that join."}, "search": ["the learned potential PET-MAD, with D3's dispersion, relaxed 30 placings of 3 pairs of endings, and has a work of separation of 5.63 J/m² for this one", "Ru ends, before relaxing and in one cell of its face, in Ru, Ru at 0.8 Å, Ru at 2.3 Å", "Ti₂N ends, before relaxing and in one cell of its face, in Ti, Ti at 0.7 Å, Ti₂N₂ at 2.1 Å"], "other_endings": ["in the same DFT with Ti₂N ending in Ti, Ti₂N₂ at 1.4 Å, Ti at 2.8 Å, which ranks 0.79 J/m² behind: contact potential −1.21 eV and work of separation 4.47 J/m²"], "bonding": "shortest distance across 2.25 Å (Ti–Ru, the film's atom first); contacts within 1.17 times their covalent radii and 0.7 Å of both atoms' shortest: Ti–Ru 33.5 per nm² at 2.25–3.10 Å", "structure": {"cell_A": [[2.699, 8.534, 0.0], [-8.097, 4.267, 0.0], [0.0, 0.0, 38.4]], "symbols": "Ru Ru Ru Ru Ru Ru Ru Ru Ru Ru Ru Ru Ru Ru Ru Ru Ru Ru Ru Ru Ru Ru Ru Ru Ru Ru Ru Ru Ru Ru Ru Ru Ru Ru Ru Ru Ru Ru Ru Ru Ru Ru Ru Ru Ru Ru Ru Ru Ru Ru Ru Ru Ru Ru Ru Ru Ru Ru Ru Ru Ru Ru Ru Ru Ru Ru Ru Ru Ru Ru Ti Ti N N Ti Ti Ti Ti N N Ti Ti Ti Ti N N Ti Ti Ti Ti N N Ti Ti Ti Ti N N Ti Ti Ti Ti N N Ti Ti Ti Ti N N Ti Ti Ti Ti N N Ti Ti Ti Ti N N Ti Ti Ti Ti N N Ti Ti Ti Ti N N Ti Ti Ti Ti N N Ti Ti Ti Ti N N Ti Ti Ti Ti N N Ti Ti Ti Ti N N Ti Ti Ti Ti N N Ti Ti", "substrate_atoms": 70, "positions_from_the_learned_potential_A": [[-2.7, 7.46, 7.16], [-4.05, 5.33, 7.82], [-4.05, 7.47, 9.34], [-5.4, 5.33, 10.11], [-2.7, 7.47, 11.7], [-4.05, 5.34, 12.46], [-4.07, 7.48, 14.01], [-5.43, 5.34, 14.73], [-2.72, 7.48, 16.34], [-4.1, 5.34, 17.03], [-5.4, 3.2, 7.16], [-4.05, 9.6, 7.82], [-4.05, 11.73, 9.34], [-5.4, 9.6, 10.11], [-5.4, 3.2, 11.7], [-4.05, 9.6, 12.46], [-4.05, 11.72, 14.0], [-5.39, 9.6, 14.81], [-5.44, 3.25, 16.27], [-3.95, 9.7, 17.33], [0.0, 7.46, 7.16], [-1.35, 5.33, 7.82], [-1.35, 7.47, 9.34], [-2.7, 5.33, 10.11], [-0.0, 7.47, 11.7], [-1.34, 5.35, 12.46], [-1.33, 7.46, 14.06], [-2.72, 5.36, 14.75], [-0.03, 7.41, 16.44], [-1.41, 5.28, 17.12], [-2.7, 3.2, 7.16], [-1.35, 9.6, 7.82], [-4.05, 3.2, 9.34], [-2.7, 9.6, 10.11], [-2.7, 3.2, 11.7], [-1.35, 9.59, 12.46], [-4.06, 3.19, 14.0], [-2.72, 9.6, 14.77], [-2.7, 3.26, 16.23], [-1.31, 9.81, 16.98], [-5.4, 7.46, 7.16], [-6.75, 5.33, 7.82], [-6.75, 7.47, 9.34], [-0.0, 1.06, 10.11], [-5.4, 7.47, 11.7], [-6.75, 5.33, 12.46], [-6.78, 7.47, 14.0], [0.01, 1.04, 14.79], [-5.43, 7.46, 16.29], [-6.74, 5.31, 17.24], [-5.4, 11.73, 7.16], [1.35, 5.33, 7.82], [1.35, 7.47, 9.34], [-0.0, 5.33, 10.11], [-5.4, 11.73, 11.7], [1.35, 5.34, 12.48], [1.36, 7.46, 14.06], [0.02, 5.33, 14.81], [-5.36, 11.67, 16.36], [1.36, 5.26, 17.24], [0.0, 3.2, 7.16], [-1.35, 1.06, 7.82], [-1.35, 3.2, 9.34], [-0.0, 9.6, 10.11], [-0.0, 3.2, 11.7], [-1.34, 1.06, 12.46], [-1.37, 3.21, 13.99], [0.03, 9.58, 14.79], [-0.07, 3.17, 16.27], [-1.28, 0.87, 17.13], [-1.26, 4.07, 31.02], [-7.75, 4.56, 31.02], [-5.85, 3.78, 31.24], [-0.45, 2.18, 31.04], [-7.2, 6.98, 29.72], [-5.85, 3.78, 29.06], [0.09, 0.87, 27.6], [-1.0, 3.49, 27.6], [-7.2, 6.98, 27.63], [-4.5, 11.78, 27.61], [-5.85, 3.78, 26.19], [-7.2, 6.98, 25.55], [-1.26, 4.07, 24.1], [-7.74, 4.56, 24.1], [-5.85, 3.78, 24.1], [-0.45, 2.18, 24.1], [-7.19, 6.95, 22.68], [-5.89, 3.76, 21.96], [0.06, 0.92, 20.34], [-0.99, 3.52, 20.82], [-7.22, 7.0, 20.62], [-4.48, 11.79, 20.37], [-5.7, 3.61, 18.89], [0.72, 3.11, 18.58], [1.44, 5.13, 31.02], [-5.05, 5.63, 31.02], [-3.15, 4.85, 31.24], [-5.85, 7.51, 31.04], [-4.5, 8.05, 29.72], [-3.15, 4.84, 29.06], [-5.31, 6.2, 27.6], [-6.4, 8.82, 27.6], [-4.5, 8.05, 27.63], [-4.5, 4.31, 27.61], [-3.15, 4.85, 26.19], [-4.5, 8.05, 25.55], [1.44, 5.14, 24.1], [-5.04, 5.63, 24.1], [-3.15, 4.85, 24.1], [-5.85, 7.52, 24.1], [-4.52, 8.08, 22.69], [-3.19, 4.83, 22.06], [-5.36, 6.17, 20.66], [-6.37, 8.85, 20.66], [-4.52, 8.02, 20.63], [-4.52, 4.3, 20.53], [-3.12, 4.96, 19.23], [-4.49, 7.63, 18.58], [-3.96, 3.0, 31.02], [0.35, 7.76, 31.02], [-5.85, 11.25, 31.24], [-0.45, 9.64, 31.04], [-1.8, 1.65, 29.72], [-5.85, 11.24, 29.06], [0.09, 8.34, 27.6], [-3.7, 2.42, 27.6], [-1.8, 1.65, 27.63], [0.9, 6.45, 27.61], [-5.85, 11.25, 26.19], [-1.8, 1.65, 25.55], [-3.96, 3.01, 24.1], [0.36, 7.76, 24.1], [-5.85, 11.25, 24.1], [-0.45, 9.65, 24.1], [-1.8, 1.63, 22.67], [-5.8, 11.3, 21.96], [0.14, 8.37, 20.65], [-3.76, 2.4, 20.69], [-1.83, 1.71, 20.56], [0.96, 6.49, 20.54], [2.2, 7.05, 18.91], [-2.08, 2.44, 18.57], [-3.96, 10.47, 31.02], [-2.35, 6.69, 31.02], [-0.45, 5.91, 31.24], [-3.15, 8.58, 31.04], [-1.8, 9.11, 29.72], [-0.45, 5.91, 29.06], [-2.61, 7.27, 27.6], [-3.7, 9.89, 27.6], [-1.8, 9.11, 27.63], [-1.8, 5.38, 27.61], [-0.45, 5.92, 26.19], [-1.8, 9.12, 25.55], [-3.96, 10.47, 24.1], [-2.34, 6.69, 24.1], [-0.45, 5.92, 24.1], [-3.15, 8.58, 24.1], [-1.81, 9.13, 22.68], [-0.4, 5.95, 22.06], [-2.63, 7.24, 20.82], [-3.69, 9.84, 20.4], [-1.8, 9.06, 20.59], [-1.78, 5.39, 20.68], [-0.41, 5.85, 19.23], [-1.73, 8.31, 18.6]], "relaxed_positions_A": [[-2.7, 7.46, 7.16], [-4.05, 5.33, 7.82], [-4.05, 7.47, 9.34], [-5.4, 5.33, 10.11], [-2.7, 7.47, 11.7], [-4.05, 5.34, 12.45], [-4.06, 7.49, 14.02], [-5.43, 5.35, 14.73], [-2.71, 7.47, 16.31], [-4.09, 5.33, 17.08], [-5.4, 3.2, 7.16], [-4.05, 9.6, 7.82], [-4.05, 11.73, 9.34], [-5.4, 9.6, 10.11], [-5.4, 3.2, 11.7], [-4.05, 9.6, 12.45], [-4.05, 11.73, 14.01], [-5.39, 9.6, 14.8], [-5.43, 3.25, 16.27], [-3.96, 9.69, 17.32], [0.0, 7.46, 7.16], [-1.35, 5.33, 7.82], [-1.35, 7.47, 9.34], [-2.7, 5.33, 10.11], [-0.0, 7.47, 11.7], [-1.35, 5.34, 12.45], [-1.34, 7.46, 14.06], [-2.72, 5.36, 14.75], [-0.01, 7.41, 16.44], [-1.41, 5.29, 17.14], [-2.7, 3.2, 7.16], [-1.35, 9.6, 7.82], [-4.05, 3.2, 9.34], [-2.7, 9.6, 10.11], [-2.7, 3.2, 11.7], [-1.35, 9.59, 12.47], [-4.06, 3.2, 14.0], [-2.72, 9.61, 14.78], [-2.68, 3.27, 16.23], [-1.3, 9.8, 17.01], [-5.4, 7.46, 7.16], [-6.75, 5.33, 7.82], [-6.75, 7.47, 9.34], [-0.0, 1.06, 10.11], [-5.4, 7.47, 11.7], [-6.75, 5.33, 12.46], [-6.78, 7.47, 14.02], [0.0, 1.04, 14.8], [-5.41, 7.45, 16.27], [-6.71, 5.34, 17.27], [-5.4, 11.73, 7.16], [1.35, 5.33, 7.82], [1.35, 7.47, 9.34], [-0.0, 5.33, 10.11], [-5.4, 11.73, 11.7], [1.35, 5.34, 12.47], [1.36, 7.45, 14.07], [0.01, 5.34, 14.82], [-5.36, 11.67, 16.36], [1.36, 5.24, 17.23], [0.0, 3.2, 7.16], [-1.35, 1.06, 7.82], [-1.35, 3.2, 9.34], [-0.0, 9.6, 10.11], [-0.0, 3.2, 11.7], [-1.34, 1.05, 12.46], [-1.37, 3.2, 14.0], [0.02, 9.58, 14.8], [-0.07, 3.16, 16.27], [-1.25, 0.86, 17.19], [-1.26, 4.05, 31.05], [-7.75, 4.55, 31.05], [-5.86, 3.77, 31.27], [-0.46, 2.17, 31.06], [-7.21, 6.97, 29.74], [-5.86, 3.77, 29.09], [0.09, 0.86, 27.63], [-1.0, 3.48, 27.63], [-7.21, 6.97, 27.65], [-4.51, 11.77, 27.64], [-5.86, 3.77, 26.22], [-7.21, 6.97, 25.57], [-1.27, 4.06, 24.13], [-7.75, 4.55, 24.13], [-5.86, 3.77, 24.13], [-0.46, 2.17, 24.13], [-7.19, 6.92, 22.7], [-5.9, 3.76, 21.97], [0.03, 0.91, 20.3], [-1.0, 3.51, 20.84], [-7.24, 6.97, 20.63], [-4.49, 11.79, 20.38], [-5.71, 3.61, 18.88], [0.7, 3.1, 18.58], [1.44, 5.12, 31.05], [-5.06, 5.62, 31.05], [-3.16, 4.84, 31.27], [-5.86, 7.5, 31.06], [-4.51, 8.04, 29.74], [-3.16, 4.83, 29.09], [-5.31, 6.19, 27.63], [-6.4, 8.81, 27.63], [-4.51, 8.04, 27.65], [-4.51, 4.3, 27.64], [-3.16, 4.84, 26.22], [-4.51, 8.04, 25.57], [1.43, 5.13, 24.13], [-5.05, 5.61, 24.13], [-3.16, 4.84, 24.13], [-5.86, 7.51, 24.13], [-4.53, 8.07, 22.7], [-3.2, 4.83, 22.08], [-5.36, 6.17, 20.63], [-6.39, 8.83, 20.67], [-4.53, 8.02, 20.64], [-4.53, 4.3, 20.54], [-3.11, 4.96, 19.24], [-4.51, 7.67, 18.59], [-3.96, 2.99, 31.05], [0.34, 7.75, 31.05], [-5.86, 11.24, 31.27], [-0.46, 9.63, 31.06], [-1.81, 1.64, 29.74], [-5.86, 11.23, 29.09], [0.09, 8.33, 27.63], [-3.7, 2.41, 27.63], [-1.81, 1.64, 27.65], [0.89, 6.44, 27.64], [-5.86, 11.24, 26.22], [-1.81, 1.64, 25.57], [-3.97, 3.0, 24.13], [0.35, 7.75, 24.13], [-5.86, 11.24, 24.13], [-0.46, 9.64, 24.13], [-1.8, 1.59, 22.69], [-5.81, 11.3, 21.97], [0.1, 8.37, 20.66], [-3.74, 2.4, 20.72], [-1.84, 1.69, 20.57], [0.94, 6.49, 20.57], [2.19, 7.01, 18.91], [-2.11, 2.42, 18.57], [-3.96, 10.45, 31.05], [-2.36, 6.68, 31.05], [-0.46, 5.9, 31.27], [-3.16, 8.57, 31.06], [-1.81, 9.1, 29.74], [-0.46, 5.9, 29.09], [-2.61, 7.26, 27.63], [-3.7, 9.88, 27.63], [-1.81, 9.1, 27.65], [-1.81, 5.37, 27.64], [-0.46, 5.91, 26.22], [-1.81, 9.1, 25.57], [-3.97, 10.46, 24.13], [-2.35, 6.68, 24.13], [-0.46, 5.91, 24.13], [-3.16, 8.57, 24.13], [-1.82, 9.13, 22.7], [-0.41, 5.95, 22.09], [-2.64, 7.24, 20.85], [-3.68, 9.83, 20.41], [-1.81, 9.07, 20.59], [-1.78, 5.39, 20.73], [-0.42, 5.84, 19.26], [-1.75, 8.26, 18.58]], "largest_force_eV_per_A": 0.053}, "run_times": ["structure search with the learned potential PET-MAD and D3 (166 atoms): 277 s on 16 vCPUs (AMD EPYC).", "r²SCAN+rVV10 relaxation of a slab in our DFT code, 5 runs (70 to 166 atoms): 27 to 988 s each on 16 vCPUs (AMD EPYC).", "r²SCAN+rVV10 single point of a slab in our DFT code, 2 runs (166 atoms): 214 to 307 s each on 60 vCPUs (AMD EPYC).", "r²SCAN+rVV10 single point of a slab in our DFT code, 3 runs (70 to 96 atoms): 25 to 113 s each on 16 vCPUs (AMD EPYC)."]}